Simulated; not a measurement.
{"formula": "MgPt2Cu", "space_group": "I4/mmm", "property": "plasma frequency and Fermi velocity", "method": {"name": "r²SCAN", "program": "The DFT code and BoltzTraP2 26.3.1", "known_error": "In our tests on 28 metals, its plasma frequencies missed the measured ones by 13% in the median and were mostly too high, most of all in the magnets Fe and FeSn, at 1.7 and 2.6 times the measured."}, "notes": ["BoltzTraP2 interpolated the bands from 301 irreducible k-points. The sums over the Fermi surface are at 300 K, without spin–orbit coupling. The plasma frequency is Drude's, unscreened. All electrons are taken to have one mean free path λ, which isn't calculated. Correlations that make electrons heavier are left out."], "structure": {"cell": {"a": 3.972, "c": 7.312}, "sites": [["Mg", "2a", 0, 0, 0], ["Pt", "4d", 0, 0.5, 0.25], ["Cu", "2b", 0, 0, 0.5]], "relaxed_in": "r²SCAN", "starting_structure": "a calculated one from the Alexandria database"}, "values": {"plasma_frequency_eV": 6.69, "rms_fermi_velocity_1e5_m_per_s": 8.62, "resistivity_times_mean_free_path_1e-16_ohm_m2": 9.68, "lowest_plasma_frequency_eV": 6.27, "highest_plasma_frequency_eV": 6.89, "resistivity_times_mean_free_path_along_best_axis_1e-16_ohm_m2": 9.1, "resistivity_times_mean_free_path_along_worst_axis_1e-16_ohm_m2": 11.1}, "ground_state": {"method": "r²SCAN", "program": "dft", "energy_above_hull_meV_per_atom": 22, "magnetic_order": "none"}, "notes_on_the_results": {"notes": ["The plasma frequency is 6.89 eV in the ab plane and 6.27 along c, with a root mean square of 6.69. On their own k-mesh, these sums have 0.33 states per eV and atom at the Fermi level.", "The resistivity times λ is 9.10 × 10⁻¹⁶ Ω m² in the ab plane and 11.1 along c, with a harmonic mean of 9.68.", "The remaining notes are on the crystal's structure and ground state.", "The crystal lies 22 meV per atom above another structure of this formula, one from OQMD in space group P4/mmm."]}, "run_times": {"this_property": ["r²SCAN single point with band energies, 3 runs (4 atoms, 800 k-points): from 16 s (bands at 163 k-points) to 23 s (bands at 301 k-points) on 4 vCPUs (Intel Xeon), summing to 60 s.", "BoltzTraP2, band interpolation and Boltzmann transport, 2 runs (4 atoms, 4 bands): 10 s (301 irreducible k-points) and 11 s (163 irreducible k-points) on 4 vCPUs (AMD EPYC).", "Together these used 5.4 vCPU-minutes."]}}